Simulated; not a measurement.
{"formula": "CuAgZn3", "space_group": "Pnma", "property": "relaxed structure and formation energy", "method": {"name": "r²SCAN", "program": "dft", "known_error": "On alloys and other crystals with few anions or none in our tests, it missed measured formation enthalpies by 0.05 eV per atom and volumes by 1.5% on average. Its competing phases and elements may have used any of our builds. Put on one zero, their energies agreed within 0.13 meV per atom in nine of ten, but about one magnetic run in fifty ended in another state."}, "notes": ["The hull is built from a list of measured and predicted phases of these elements, in the same method. Most of those were relaxed by a learned potential and then loosely by DFT, which in a few left the potential's cell as it was.", "In our tests the cohesive energies of 22 transition metals missed by 0.4 eV per atom on average, and a compound carries its elements' errors in proportion.", "The states at the Fermi level are averaged over about 0.1 eV.", "A label such as Zn1 counts that element's sites, in the structure's order.", "The formation energy is relative to fcc Cu, fcc Ag and hcp Zn.", "Our list of phases has no other structure of this formula, so none was compared."], "structure": {"cell": {"a": 5.306, "b": 4.028, "c": 13.131}, "sites": [["Cu", "4c", 0.1607, 0.25, 0.047], ["Ag", "4c", 0.0436, 0.25, 0.651], ["Zn", "4c", 0.0434, 0.25, 0.8614], ["Zn", "4c", 0.2021, 0.25, 0.2442], ["Zn", "4c", 0.173, 0.25, 0.4528]], "relaxed_in": "r²SCAN", "before_relaxation": {"source": "a calculated one from the Alexandria database", "space_group": "Pnma", "cell": {"a": 5.502, "b": 3.891, "c": 13.757}, "sites": [["Cu", "4c", 0.1232, 0.25, 0.0468], ["Ag", "4c", 0.1056, 0.25, 0.6511], ["Zn", "4c", 0.1037, 0.25, 0.859], ["Zn", "4c", 0.1381, 0.25, 0.2459], ["Zn", "4c", 0.1429, 0.25, 0.4535]]}}, "values": {"formation_energy_eV_per_atom": -0.035, "energy_above_hull_meV_per_atom": 55, "cohesive_energy_eV_per_atom": 2.27, "band_gap_eV": 0.0, "states_at_fermi_level_per_eV_per_atom": 0.22, "unenhanced_sommerfeld_coefficient_mJ_per_K2_per_mol_of_atoms": 0.51, "density_g_per_cm3": 8.7, "volume_Å3_per_atom": 14.03, "magnetic_order": "none", "dimensions_of_bonding": 3, "is_polar": false, "nearest_neighbours_Å": {"Cu–Zn": 2.51, "Ag–Zn": 2.66}, "neighbours": {"Cu": "8 Zn at 2.51 to 2.72 Å, 2 Ag at 2.90 Å and 2 Cu at 2.91 Å", "Ag": "10 Zn at 2.66 to 2.77 Å and 2 Cu at 2.90 Å", "Zn1": "3 Cu (1 at 2.51 and 2 at 2.58 Å), 3 Ag (2 at 2.66 and 1 at 2.76 Å) and 6 Zn (2 at 2.77, 2 at 2.79 and 2 at 2.87 Å)", "Zn2": "1 Cu at 2.60 Å, 7 Zn at 2.66 to 2.87 Å and 4 Ag (2 at 2.72 and 2 at 2.77 Å) [cuboctahedron]", "Zn3": "4 Cu (2 at 2.52, 1 at 2.59 and 1 at 2.72 Å), 3 Ag at 2.69 Å and 5 Zn (1 at 2.74, 2 at 2.79 and 2 at 2.99 Å)"}, "shortest_distances_of_other_pairs_Å": {"Ag–Ag": 3.72}, "lowest_mixture_of_other_formulas": [{"formula": "Ag6Zn7", "space_group": "R-3m", "share_of_atoms": 0.433, "formation_energy_eV_per_atom": -0.052, "structure_is_from": "Alexandria"}, {"formula": "Cu17Zn35", "space_group": "P1", "share_of_atoms": 0.311, "formation_energy_eV_per_atom": -0.115, "structure_is_from": "the Materials Project"}, {"formula": "Cu5Zn8", "space_group": "I-43m", "share_of_atoms": 0.256, "formation_energy_eV_per_atom": -0.126, "structure_is_from": "the Materials Project"}], "energy_above_that_mixture_meV_per_atom": 55}, "notes_on_the_results": {"notes": ["DFT reaches this structure both by itself and after a learned potential has taken the relaxation's first steps. No distortion of lower symmetry was looked for, except any that an order of spins or orbitals brings, so the crystal may be unstable against one.", "No lower state came from starting with parallel spins."]}, "run_times": {"relaxation_and_ground_state": ["The learned potential PET-MAD, first guess at the structure, which DFT may not use (20 atoms): 16 s on 4 vCPUs (AMD EPYC).", "r²SCAN single point, 3 runs (20 atoms): from 28 s (120 k-points, light settings) to 41 s (32 k-points, spin-polarised) on 4 vCPUs (Intel Xeon), summing to 1.7 min.", "r²SCAN single point, 3 runs (20 atoms): from 13 s (120 k-points, spin-polarised, light settings) to 23 s (324 k-points) on 16 vCPUs (Intel Xeon), summing to 54 s.", "r²SCAN relaxation, 8 runs (20 atoms): from 24 s (60 k-points, 12 steps) to 1.8 min (324 k-points, 8 steps) on 16 vCPUs (Intel Xeon), summing to 6.6 min.", "r²SCAN single point with band energies (20 atoms, 168 k-points, bands at 167 k-points): 48 s on 16 vCPUs (Intel Xeon).", "Together these used 2.4 vCPU-hours."]}}